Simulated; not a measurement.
{"formula": "GaF3", "space_group": "R-3c", "property": "refractive index and optical absorption", "method": {"name": "r²SCAN by independent particles, moved to HSE06's gap, without excitons, local fields, phonons or spin–orbit coupling", "program": "dft", "known_error": "In our tests on 54 crystals with direct gaps over 1.2 eV, it missed the refractive index measured below the gap by 3% on average, while Abbe numbers were about a quarter too high, and absorption near the edge was often only half the measured."}, "notes": ["The onsets rest on HSE06's gap, which is too narrow in such halides, and leave out excitons, which lower a real edge and so take back part of that error. In our tests on five, that gap lay from 1.5 eV under the measured edge of absorption to 0.3 above it.", "The remaining notes are on the crystal's structure and ground state.", "The gap of a halide in r²SCAN is typically 25 to 35% too narrow, by our tests."], "values": {"refractive_index_at_long_wavelengths": 1.46, "electronic_permittivity": 2.12, "refractive_index_at_589_nm": 1.46, "birefringence_at_long_wavelengths": 0.0, "birefringence_at_589_nm": 0.001, "abbe_number": 100, "onset_of_direct_absorption_at_1_per_μm_eV": 8.01, "onset_above_band_gap_eV": 0.26, "onset_of_direct_absorption_at_10_per_μm_eV": 8.43, "direct_absorption_at_589_nm_per_μm": 0, "efficiency_of_an_ideal_solar_cell_0.5_μm_thick_by_direct_absorption_percent": 0.0}, "measured": ["Measured: refractive index 1.457 (at 589 nm)."], "structure": {"cell": {"a": 4.937, "c": 13.103}, "sites": [["Ga", "6b", 0, 0, 0], ["F", "18e", 0.3807, 0, 0.25]], "relaxed_in": "r²SCAN", "starting_structure": "a measured one from the Crystallography Open Database"}, "ground_state": {"method": "r²SCAN", "program": "dft", "energy_above_hull_meV_per_atom": 0, "magnetic_order": "none"}, "notes_on_the_results": {"notes": ["Every transition is moved up by 1.53 eV, which makes the least direct gap 7.77 eV, as in HSE06. The band gap in HSE06 is 7.75 eV, and without phonons nothing is absorbed between the two.", "The transition across r²SCAN's least direct gap, at Γ, is forbidden or nearly so: its Kane energy 2|p|²/m is under 0.01 eV. The first transition at that point whose mean Kane energy is 1 eV or more lies 0.24 eV higher.", "The polarisations' onsets lie close together: their spread, from where one reaches 1 per μm to where all do, is 0.01 eV.", "Up to 15 eV, the mean ε₂, smoothed, has a peak of 1.1 at 12.3 eV."]}, "run_times": {"this_property": ["HSE06 single point with band energies (8 atoms, 4×4×4 k-mesh, bands at 2 k-points): 14 s on 16 vCPUs (AMD EPYC).", "r²SCAN single point with independent-particle optics, 2 runs (8 atoms, 6×6×6 k-mesh): 5 s (1 k-point for the optics, 16 empty bands) and 3.2 min (24 empty bands) on 4 vCPUs (AMD EPYC).", "Together these used 17 vCPU-minutes."]}}